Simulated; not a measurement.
{"formula": "Cr2Se3S", "space_group": "P3m1", "property": "magnetic ground state among collinear orders", "method": {"name": "r²SCAN+rVV10", "program": "dft", "known_error": "On insulators without a U in our tests, it told rightly whether a magnet has a net moment or is an antiferromagnet in 124 of 135, missed measured ordered moments by 0.4 μB on average, and gave an order to 9 of 22 that really have none. Its competing phases and elements may have used one too. Put on one zero, their energies agreed within 0.13 meV per atom in nine of ten, but about one magnetic run in fifty ended in another state."}, "notes": ["The moments are spins alone, and a site's is that within a sphere whose radius is about 0.4 of its atom's shortest bond.", "A label such as Cr1 counts that element's sites, in the structure's order."], "caution": "Some of these results are doubtful; see the notes after them.", "values": {"magnetic_order": "antiferromagnetic", "kind_of_order_is_decided_in_this_method": true, "net_moment_μB_per_formula_unit": 0.0, "site_moments_μB": {"Cr1": [2.11, -2.11], "Cr2": [1.97, -1.97], "Se1": [0.07, -0.07], "Se2": [0.06, -0.06], "Se3": [0.07, -0.07], "S": [0.05, -0.05]}, "list_of_orders": [{"order": "the ground state's order (spins opposed in 2/3 of the Cr1–Cr1 pairs at 3.26 Å, 2/3 of the Cr2–Cr2 pairs at 3.26 Å, 1/3 of the Cr1–Cr1 pairs at 5.64 Å and all of the Cr1–Cr2 pairs at 6.15 Å)", "energy_meV_per_magnetic_atom": -169}, {"order": "spins opposed in 2/3 of the Cr1–Cr1 pairs at 3.26 Å, 2/3 of the Cr2–Cr2 pairs at 3.26 Å, 2/3 of the Cr1–Cr1 pairs at 5.64 Å and none of the Cr1–Cr2 pairs at 6.15 Å", "energy_meV_per_magnetic_atom": -128}, {"order": "spins opposed in 2/3 of the Cr1–Cr1 pairs at 3.26 Å, 2/3 of the Cr2–Cr2 pairs at 3.26 Å, 2/3 of the Cr1–Cr1 pairs at 5.64 Å and all of the Cr1–Cr2 pairs at 6.15 Å", "energy_meV_per_magnetic_atom": -126}, {"order": "parallel spins", "energy_meV_per_magnetic_atom": 0}]}, "structure": {"cell": {"a": 3.259, "c": 12.705}, "sites": [["Cr", "1a", 0, 0, 0], ["Cr", "1a", 0, 0, 0.4841], ["Se", "1b", "1/3", "2/3", 0.1244], ["Se", "1b", "1/3", "2/3", 0.8756], ["Se", "1c", "2/3", "1/3", 0.6109], ["S", "1c", "2/3", "1/3", 0.3748]], "relaxed_in": "r²SCAN+rVV10", "starting_structure": "a calculated one from the Open Quantum Materials Database"}, "ground_state": {"method": "r²SCAN+rVV10", "program": "dft", "energy_above_hull_meV_per_atom": 182}, "notes_on_the_results": {"notes": ["By their coarse meshes of k-points, the list's energies can be several meV off.", "Spins are opposed in 2/3 of the Cr1–Cr1 pairs at 3.26 Å and in 2/3 of the Cr2–Cr2 pairs at 3.26 Å.", "This is the lowest state found from 29 collinear starts. The list's distances and energies, per Cr, are from rougher runs with fewer k-points, on one structure close to the final one. With the two compared states relaxed and with the full k-points, this state lies 115 meV per Cr below parallel spins. The list leaves out further states, from −88 up.", "By our own fit to the orders' energies, the Cr1–Cr1 pairs at 3.26 Å favour opposed spins, yet this order has 1/3 of them parallel. So a non-collinear order, which this search leaves out, is likely to be lower.", "In its magnetic order, a distortion strains the crystal by up to 0.8% and shifts atoms by up to 0.02 Å, which is averaged out in the structure that is given.", "Calculated moments can open a gap as narrow as this crystal's in one that is really a metal, as r²SCAN's do in TaSe₂, though a real gap may also be wider."]}}